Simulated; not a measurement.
{"formula": "KLiTmF5", "space_group": "P2_1/c", "property": "Bader charges", "method": {"name": "r²SCAN, with Bader's analysis of the density", "program": "our DFT code", "known_error": "In our tests on ten compounds of lanthanides with 4f in the core, our DFT code's charge on the lanthanide was 0.03 to 0.08 e higher than VASP's, and no other element's differed by more."}, "notes": ["A Bader charge is not an oxidation state: in a salt it's usually smaller, and in an alloy it also counts how the atoms share the space.", "Our own script averages the atoms' charges, and gives any maximum of the density on a bond between two like atoms of a non-metal or metalloid to those atoms.", "The remaining notes are on the crystal's structure and ground state.", "Tm is calculated as trivalent, with its 4f electrons held in the core, so their moment and levels are left out. Its PAW file is pslibrary's, regenerated with an added f projector that was set by agreement with VASP.", "Tm's empty 4f level may really lie below the conduction band, and narrow the gap.", "The gap in r²SCAN is usually too narrow, unless a real 4f level lies inside it."], "values": {"mean_charges_e": {"K": 0.89, "Li": 0.91, "Tm": 2.37, "F": -0.84}, "mean_basin_volumes_Å3": {"K": 18.1, "Li": 3.0, "Tm": 11.4, "F": 14.4}}, "structure": {"cell": {"a": 6.343, "b": 11.642, "c": 6.183, "beta": 113.72}, "sites": [["K", "4e", 0.0541, 0.1509, 0.0408], ["Li", "4e", 0.4395, 0.7462, 0.5393], ["Tm", "4e", 0.3177, 0.5023, 0.1804], ["F", "4e", 0.0448, 0.5098, 0.8272], ["F", "4e", 0.2744, 0.6928, 0.2225], ["F", "4e", 0.2912, 0.1733, 0.7783], ["F", "4e", 0.3349, 0.5298, 0.5488], ["F", "4e", 0.4644, 0.1041, 0.4652]], "relaxed_in": "r²SCAN", "starting_structure": "a calculated one from the Materials Project"}, "ground_state": {"method": "r²SCAN", "program": "our DFT code", "energy_above_hull_meV_per_atom": 0, "magnetic_order_without_4f_moments": "none"}, "run_times": {"this_property": ["Our DFT code, r²SCAN single point with Bader charges (32 atoms, 108 k-points): 24 s on 16 vCPUs (AMD EPYC)."]}}